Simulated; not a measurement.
{"formula": "Au2GeBi2", "space_group": "P-1", "property": "Mössbauer parameters", "of": {"nucleus": "197Au"}, "method": {"name": "r²SCAN", "program": "dft", "known_error": "Those of linear gold(I) were 11 to 38% too small, and those of square-planar gold(III) up to 1.9 mm/s off, most of all where the measured one is near zero."}, "notes": ["Spin–orbit coupling is left out, which can move the gradients at and beside Au and Bi. In our tests it moved some heavy elements' by next to nothing, and Bi's in Bi₂Se₃ by over half.", "The line was fitted to shifts from −1.47 to +2.45 mm/s, so one outside that range may be further off."], "values": {"sites": {"Au1": {"isomer_shift_mm_per_s": null, "quadrupole_splitting_mm_per_s": 1.64, "Vzz_1e21_V_per_m2": 14.9, "asymmetry": 0.49, "Vzz_axis": "at 86° to its shortest bond (to Ge)"}, "Au2": {"isomer_shift_mm_per_s": null, "quadrupole_splitting_mm_per_s": 1.48, "Vzz_1e21_V_per_m2": 13.1, "asymmetry": 0.62, "Vzz_axis": "at 83° to its shortest bond (to Ge)"}}}, "structure": {"cell": {"a": 4.241, "b": 6.841, "c": 9.344, "alpha": 80.66, "beta": 73.48, "gamma": 71.18}, "sites": [["Au", "2i", 0.1624, 0.2733, 0.0283], ["Au", "2i", 0.2486, 0.1087, 0.6207], ["Ge", "2i", 0.2927, 0.9453, 0.8811], ["Bi", "2i", 0.2165, 0.6974, 0.5762], ["Bi", "2i", 0.278, 0.5762, 0.1986]], "relaxed_in": "r²SCAN", "starting_structure": "a calculated one from the Alexandria database"}, "ground_state": {"method": "r²SCAN", "program": "dft", "energy_above_hull_meV_per_atom": 101, "magnetic_order": "none"}, "notes_on_the_results": {"notes": ["The parameters are for atoms at rest. Velocities are for the γ ray of 77.3 keV. The splitting has the sign of eQVzz, for the ground level's tabulated quadrupole moment Q of +547 mb (Stone, IAEA, INDC(NDS)-0833, 2021). A site's number counts its element's sites in the structure's order.", "At Au1 the isomer shift comes out as +3.04 mm/s.", "At Au2 the isomer shift comes out as +2.93 mm/s.", "By Löwdin's projections in the DFT code, Au1's d orbitals hold 9.60 electrons, and dxy + dx²−y² − (dxz + dyz)/2 − dz² is −0.05, with z along the axis of Vzz; Au2's d orbitals hold 9.66 electrons, and dxy + dx²−y² − (dxz + dyz)/2 − dz² is −0.07, with z along the axis of Vzz. These counts move charge from anions to cations, so they compare only between sites with like neighbours, and to about 0.03 electron. A positive imbalance makes Vzz more positive, but uneven p orbitals, which aren't counted, often outweigh it.", "The isomer shift is against a source in Pt, from the density at the nucleus by a straight line that is fitted to the measured shifts of 12 sites. It misses those by nearly a fifth of their range, so the shift isn't given as a value."]}, "run_times": {"this_property": ["r²SCAN single point with electric field gradients (10 atoms, 1,824 k-points): 4.9 min on 16 vCPUs (Intel Xeon).", "r²SCAN single point with electric field gradients on a coarser k-mesh as a check (10 atoms, 780 k-points): 1.9 min on 16 vCPUs (Intel Xeon).", "r²SCAN single point (10 atoms, 420 k-points): 71 s on 16 vCPUs (Intel Xeon).", "Together these used 2.1 vCPU-hours."]}}